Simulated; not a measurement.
{"formula": "NaMg4P3", "space_group": "R-3m", "property": "refractive index and optical absorption", "method": {"name": "r²SCAN by independent particles, moved to HSE06's gap, without excitons, local fields, phonons or spin–orbit coupling", "program": "dft", "known_error": "In our tests on 54 crystals with direct gaps over 1.2 eV, it missed the refractive index measured below the gap by 3% on average, while Abbe numbers were about a quarter too high, and absorption near the edge was often only half the measured."}, "notes": ["The onsets share the error of HSE06's gap. In our tests on 150 semiconductors to which it gave 1 to 4 eV, HSE06 missed the measured gap by 0.3 eV on average, and was up to about 1 eV too narrow in ionic ones.", "The remaining notes are on the crystal's structure and ground state.", "The gap in r²SCAN is typically 20 to 30% too narrow, by our tests."], "values": {"refractive_index_at_long_wavelengths": 2.6, "electronic_permittivity": 6.75, "refractive_index_at_589_nm": 2.86, "refractive_index_at_589_nm_by_polarisation": {"across c": 2.81, "along c": 2.95}, "birefringence_at_long_wavelengths": 0.086, "birefringence_at_589_nm": 0.138, "abbe_number": null, "onset_of_direct_absorption_at_1_per_μm_eV": 2.54, "onset_above_band_gap_eV": 0.5, "onset_of_direct_absorption_at_10_per_μm_eV": 3.38, "direct_absorption_at_589_nm_per_μm": 0, "efficiency_of_an_ideal_solar_cell_0.5_μm_thick_by_direct_absorption_percent": 10.1}, "structure": {"cell": {"a": 4.257, "c": 32.704}, "sites": [["Na", "3a", 0, 0, 0], ["Mg", "6c", 0, 0, 0.1996], ["Mg", "6c", 0, 0, 0.4045], ["P", "3b", 0, 0, 0.5], ["P", "6c", 0, 0, 0.2754]], "relaxed_in": "r²SCAN", "starting_structure": "a calculated one, made by putting other elements into a structure from the Materials Project or the Crystallography Open Database and relaxing it with the learned potential PET-OMat"}, "ground_state": {"method": "r²SCAN", "program": "dft", "energy_above_hull_meV_per_atom": 35, "magnetic_order": "none"}, "notes_on_the_results": {"notes": ["Every transition is moved up by 0.21 eV, which makes the least direct gap 2.30 eV, as in HSE06. The band gap in HSE06 is 2.04 eV, and without phonons nothing is absorbed between the two.", "The transition across r²SCAN's least direct gap, at Γ, is allowed: its Kane energy 2|p|²/m is 1.70 eV, as a mean over polarisations (2.6 across c and 0.00 along c). That is summed over the 2 transitions within about 0.03 eV of the lowest.", "The polarisations' onsets lie close together: their spread, from where one reaches 1 per μm to where all do, is 0.04 eV.", "Up to 9 eV, the mean ε₂, smoothed by 0.1 eV, has a peak of 19 at 4.3 eV.", "The mean index rises by 0.2515 from 656 to 486 nm, for an Abbe number of 7.4, which doesn't count, since the crystal absorbs at or near those wavelengths.", "Sunlight (AM1.5G) offers 13.8 mA/cm² above the band gap of 2.04 eV, of which a film 500 nm thick on a mirror, with no reflection at its front, absorbs 6.4 by direct transitions. With only the radiative loss of a perfect absorber with that gap, a film's efficiency would be 10.1%."]}, "run_times": {"this_property": ["HSE06 single point with band energies (8 atoms, 64 k-points, bands at 3 k-points): 7 s on 16 vCPUs (AMD EPYC).", "r²SCAN single point with independent-particle optics (8 atoms, 98 k-points, 65 bands, k·p interpolation between the k-points): 22 s on 4 vCPUs (AMD EPYC).", "r²SCAN single point with independent-particle optics (8 atoms, 98 k-points, 1 k-point for the optics, 14 empty bands): 5 s on 4 vCPUs (AMD EPYC).", "Together these used 3.7 vCPU-minutes."]}}